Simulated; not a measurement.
{"formula": "CaFeSi4O10", "space_group": "P4/ncc", "property": "electric field gradients and quadrupole couplings", "method": {"name": "r²SCAN+U (U = 2.5 eV on Fe)", "program": "dft", "known_error": "In our tests on 74 crystals, none a known magnet or with a U, 83 quadrupole couplings lay typically 10% from the measured ones, but small ones can be far off, and in four salts with nearly degenerate d orbitals Fe's Mössbauer splittings were mostly 1.6 to 3 times too large."}, "notes": ["The gradients are for atoms at rest. Vzz is the tensor's principal value of largest size. A coupling is the size of eQVzz/h, for the isotope's tabulated quadrupole moment Q (Stone, IAEA, INDC(NDS)-0833, 2021). A site's number counts its element's sites in the structure's order.", "The gradients are those of the magnetic state, whose order, uneven filling of the orbitals or slight distortion can give a site a gradient or an asymmetry that the structure's symmetry forbids. Where it makes a site's atoms differ, the largest is given. An NQR line leaves out the hyperfine field of that order, which would split it.", "The remaining notes are on the crystal's structure and ground state.", "In our tests on oxides, the gap in r²SCAN with a U missed measured ones by 0.5 eV on average, and was about as often too wide as too narrow.", "r²SCAN+U can choose the wrong magnetic order, or give one to a crystal that really has none."], "caution": "The crystal's structure or ground state is in some doubt; see the notes after the results.", "structure": {"origin_choice": 2, "cell": {"a": 7.393, "c": 15.164}, "sites": [["Ca", "4b", 0.75, 0.25, 0], ["Fe", "4c", 0.25, 0.25, 0.0787], ["Si", "16g", 0.002, 0.0787, 0.3524], ["O", "8f", 0.5437, 0.4563, 0.25], ["O", "16g", -0.0002, 0.6454, 0.4185], ["O", "16g", 0.0005, 0.2038, 0.8726]], "relaxed_in": "r²SCAN+U (U = 2.5 eV on Fe)", "starting_structure": "a calculated one from the Materials Project"}, "values": {"sites": {"Ca": {"Vzz_1e21_V_per_m2": 0.72, "asymmetry": 0.0, "isotope": "43Ca", "quadrupole_coupling_size_MHz": 0.714, "highest_NQR_line_MHz": 0.153}, "Fe": {"Vzz_1e21_V_per_m2": 0.27, "asymmetry": 0.0}, "Si": {"Vzz_1e21_V_per_m2": -2.96, "asymmetry": 0.3}, "O1": {"Vzz_1e21_V_per_m2": 9.76, "asymmetry": 0.08, "Vzz_axis": "towards a neighbouring Si", "isotope": "17O", "quadrupole_coupling_size_MHz": 6.04, "highest_NQR_line_MHz": 1.81}, "O2": {"Vzz_1e21_V_per_m2": 5.01, "asymmetry": 0.68, "Vzz_axis": "towards a neighbouring Si", "isotope": "17O", "quadrupole_coupling_size_MHz": 3.1, "highest_NQR_line_MHz": 0.864}, "O3": {"Vzz_1e21_V_per_m2": 8.7, "asymmetry": 0.33, "Vzz_axis": "at right angles to c", "isotope": "17O", "quadrupole_coupling_size_MHz": 5.39, "highest_NQR_line_MHz": 1.58}}}, "ground_state": {"method": "r²SCAN+U", "program": "dft", "energy_above_hull_meV_per_atom": 15, "magnetic_order": "ferromagnetic", "kind_of_order_is_decided_in_this_method": false}, "notes_on_the_results": {"notes": ["By Löwdin's projections, O1's p orbital along the axis of Vzz holds 1.60 electrons, and the two across it 1.82 each on average; O2's p orbital along the axis of Vzz holds 1.66 electrons, and the two across it 1.78 each on average; O3's p orbital along the axis of Vzz holds 1.60 electrons, and the two across it 1.81 each on average. These counts move charge from anions to cations, so they compare only between sites with like neighbours, and to about 0.03 electron. In our tests such counts followed large changes of a gradient, but not always those of about 10%.", "The remaining notes are on the crystal's structure and ground state.", "The magnetic order is undecided, since the lowest states are too close to rank with confidence.", "The gap depends on the order: in r²SCAN+U and on the same k-points, another state, with opposed spins and no net moment, has a gap that is 0.15 eV wider.", "The electrons with a U may settle in several states, and this is the lowest that a search found in this cell."]}, "run_times": {"this_property": ["r²SCAN+U single point with electric field gradients (64 atoms, 75 k-points, spin-polarised): 76 s on 16 vCPUs (AMD EPYC).", "r²SCAN+U single point (64 atoms, 75 k-points, spin-polarised): 98 s on 16 vCPUs (AMD EPYC).", "Together these used 46 vCPU-minutes."]}}